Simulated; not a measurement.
{"formula": "Ag2BeSiSe4", "space_group": "I-4", "property": "lattice thermal conductivity", "of": {"temperature_K": 600}, "method": {"name": "the phonons' Boltzmann equation with three-phonon, four-phonon and isotope scattering, and wave-like tunnelling between branches, on forces from r²SCAN", "program": "The DFT code, phono3py 4.13 and FourPhonon 1.3, with our own scripts for the force constants", "known_error": "In our tests near 300 K, some in PBEsol, crystals that were too anharmonic for this method or had imaginary modes came out at 0.3 to 4 times the measured value."}, "notes": ["The crystal is taken as perfectly ordered, and any mixing of its elements on one kind of site, as in a solid solution, would usually lower the conductivity, and greatly if their masses differ widely.", "An element's sites are numbered in the order in which the structure lists them.", "Wavevectors q are in the reciprocal axes of the conventional cell.", "The remaining notes are on the crystal's structure and ground state.", "r²SCAN puts Cu's and Ag's filled d levels too high, so such a compound's gap is typically 0.6 to 1.1 eV too narrow, and can close."], "caution": "Some of these results are doubtful; see the notes after them.", "values": {"conductivity_W_per_m_K": null}, "structure": {"cell": {"a": 5.907, "c": 10.243}, "sites": [["Ag", "2a", 0, 0, 0], ["Ag", "2c", 0, 0.5, 0.25], ["Be", "2b", 0, 0, 0.5], ["Si", "2d", 0, 0.5, 0.75], ["Se", "8g", 0.1946, 0.2484, 0.6219]], "relaxed_in": "r²SCAN", "starting_structure": "a calculated one from the Alexandria database"}, "ground_state": {"method": "r²SCAN", "program": "dft", "energy_above_hull_meV_per_atom": 17, "magnetic_order": "none"}, "notes_on_the_results": {"notes": ["The conductivity isn't settled, since at 600 K the calculated widths of its phonons are on average 10.9% of their frequencies, and we trust this perturbation theory only up to 8%. The fitted force constants give no imaginary phonon.", "The solution itself came to 0.48 W/(m K), as a mean over directions. That and the figures below may be far off, and count as no values. In our tests, crystals that were too anharmonic mostly came out at 0.4 to 0.9 times their measured conductivities, but CuI at 4 times. The force constants were fitted to the forces in 178 randomly displaced supercells, with Born charges found by perturbation theory with r²SCAN.", "By direction, the solution came to 0.52 W/(m K) in the plane of a and b, and 0.42 along c.", "The heat capacity is 1.80 MJ/(m³ K). In displacements as large as classical thermal motion's, the cubic forces are 29% of the harmonic ones. The strongest bonds set that figure, which says little of a loosely held atom. Over all the modes, most of which carry little heat, the phonons' widths are on average 10.9% of their frequencies. Four-phonon collisions make 42% of the scattering of those that carry the heat.", "Half of the heat is carried by phonons below 36 cm⁻¹, and nine tenths below 138, in a spectrum that reaches 490 and whose widest gap runs from 223 to 376. Half is carried by free paths of over 2.1 nm, in modes that hold 1.6% of the heat capacity. Half is carried by phonons that are faster than 1.4 km/s, and half by those that live longer than 1.8 ps. These medians follow whichever modes still carry the heat, so more scattering can raise them.", "By frequency, in steps of 20 cm⁻¹ from zero, the shares of the heat are 20, 36, 20, 3, 2, 6, 3, 4 and 2%, with 4% above 180. By branch, counted from the lowest at each wavevector, the first 6 carry 20, 22, 15, 6, 12 and 4%, and the other 18 together 21%.", "These are the 8 modes with the largest shares of the heat on this mesh of 1,210 wavevectors, each with its number of equivalent wavevectors, its frequency, speed and lifetime, and their joint share: branch 2 at q = (1/11, 0, 0), ×4, 12 cm⁻¹, 2.2 km/s, 24 ps, 5.6%; branch 3 at q = (1/11, 0, 0), ×4, 21 cm⁻¹, 4.0 km/s, 5.9 ps, 4.4%; branch 1 at q = (1/11, 0, 1/5), ×8, 13 cm⁻¹, 1.5 km/s, 15 ps, 3.2%; branch 3 at q = (0, 0, 1/5), ×2, 23 cm⁻¹, 3.3 km/s, 9.0 ps, 3.1%; branch 1 at q = (1/11, 1/11, 1/5), ×8, 16 cm⁻¹, 1.5 km/s, 11 ps, 2.3%; branch 1 at q = (1/11, 1/11, 0), ×4, 13 cm⁻¹, 1.7 km/s, 15 ps, 1.9%; branch 5 at q = (1/11, 1/11, 1/5), ×8, 42 cm⁻¹, 2.8 km/s, 2.4 ps, 1.6%; branch 2 at q = (2/11, 0, 0), ×4, 23 cm⁻¹, 2.0 km/s, 10 ps, 1.6%. The modes nearest Γ also stand for the longer waves that the mesh misses, so their shares, and those of the lowest frequencies, depend on the mesh. The four-phonon rates are sampled at random, so the lifetime and share of a mode that is scattered mostly that way can be far off.", "It would be 51% higher without four-phonon scattering, the same with one isotope of each element, and 1% lower by relaxation times, which treat every collision as resisting the flow. Tunnelling between modes gives 46% of it, or 0.22 W/(m K), which is left out of the shares of the heat above. Our own correction for the longest sound waves, which phono3py's mesh samples poorly, gives 6% of the conductivity. In grains of 100 nm, whose walls scatter every phonon, it is 0.46 W/(m K), or 96% as much. Of the heat in those grains, tunnelling aside, half is carried below 38 cm⁻¹ and nine tenths below 142, and the lowest three branches carry 54%. With the bulk crystal's tunnelling, the conductivity within such a grain is 0.49 W/(m K) along a, 0.49 along b and 0.40 along c. Tunnelling isn't calculated again for the mean values without four-phonon scattering, with one isotope of each element and in grains, but is held at 0.22 W/(m K).", "By the fitted force constants, the lowest optical mode at Γ is 28 cm⁻¹, moving the atoms mostly perpendicular to c, with 67% of its kinetic energy on Ag (35% on Ag2 and 31% on Ag1) and 32% on Se; and the lowest mode of the waves that double the cell, at q = (1/2, 0, 1/2), is 29 cm⁻¹, with 59% of its kinetic energy on Ag (31% on Ag1 and 28% on Ag2) and 39% on Se. Under 40 cm⁻¹ the fit can be off by tens of cm⁻¹, and can hide a weak instability.", "At 600 K its phonons are strongly damped. Heat then also shifts their frequencies, which is left out, and can change the value by a third or more.", "A separate calculation of its harmonic spectrum, by frozen waves, found no imaginary mode at its own wavevectors."]}, "run_times": {"this_property": ["Drawing of randomly displaced supercells: 1 s on 4 vCPUs (Intel Xeon).", "r²SCAN single point, 122 runs: from 8 s (24 atoms, 9 k-points) to 99 s (40 atoms, 6 k-points) on 4 vCPUs, summing to 53 min.", "r²SCAN single point, 60 runs: from 8 s to 23 s (both of those: 40 atoms, 9 k-points) on 16 vCPUs, summing to 11 min.", "r²SCAN DFPT permittivity and Born charges with their ground state (8 atoms, 5×5×5 k-mesh, further k-points of its own for the field's response): 2.0 min on 4 vCPUs (Intel Xeon 6975P-C).", "phono3py and FourPhonon, phonon Boltzmann transport with three-phonon scattering and randomly sampled four-phonon processes, after a fit of force constants to given forces (8 atoms, 1,210 three-phonon q-points): 2.3 min on 16 vCPUs (AMD EPYC).", "Together these used 7.3 vCPU-hours."]}}